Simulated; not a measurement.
{"formula": "Cs2MgH4", "space_group": "Pnma", "property": "Bader charges", "method": {"name": "r²SCAN, with Bader's analysis of the density", "program": "our DFT code", "known_error": "In our tests on over 100 crystals, our DFT code's and VASP's mean charges of an element differed by 0.01 e in the median, and by about 0.3 e at most, in perchlorates, where our DFT code's match a calculation with all the electrons."}, "notes": ["A Bader charge is not an oxidation state: in a salt it's usually smaller, and in an alloy it also counts how the atoms share the space.", "Our own script averages the atoms' charges, and gives any maximum of the density on a bond between two like atoms of a non-metal or metalloid to those atoms.", "The remaining notes are on the crystal's structure and ground state.", "The gap in r²SCAN is typically 20 to 30% too narrow, by our tests."], "structure": {"cell": {"a": 8.62, "b": 6.563, "c": 11.546}, "sites": [["Cs", "4c", 0.0139, 0.25, 0.1944], ["Cs", "4c", 0.3417, 0.25, 0.9078], ["Mg", "4c", 0.2666, 0.25, 0.5808], ["H", "4c", 0.1929, 0.25, 0.43], ["H", "4c", 0.4804, 0.25, 0.5902], ["H", "8d", 0.1873, 0.02, 0.6509]], "relaxed_in": "r²SCAN", "starting_structure": "a measured one, of the deuterated compound, from the Crystallography Open Database"}, "values": {"mean_charges_e": {"Cs": 0.8, "Mg": 1.6, "H": -0.8}, "mean_basin_volumes_Å3": {"Cs": 40.3, "Mg": 7.1, "H": 18.9}}, "ground_state": {"method": "r²SCAN", "program": "our DFT code", "energy_above_hull_meV_per_atom": 6, "magnetic_order": "none"}, "run_times": {"this_property": ["Our DFT code, r²SCAN single point with Bader charges (28 atoms, 72 k-points): 10 s on 16 vCPUs (AMD EPYC)."]}}